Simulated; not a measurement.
{"formula": "RuP2O7", "space_group": "P-1", "property": "orbital make-up of the electronic states", "method": {"name": "r²SCAN, with Löwdin's projections of the states", "program": "our DFT code", "known_error": "In our tests on 61 crystals, our DFT code and VASP agreed within 0.05 eV on a centre and 1 point on a share nine times in ten, but another choice of orbitals often changes a share by 10 to 60% of itself, and typically moves a centre by 0.1 eV, or by 0.3 for an early metal's d and 0.7 for a metal's p."}, "notes": ["Our DFT code projects the states on free atoms' orbitals, made orthogonal by Löwdin's method, and our own script averages over energy, so counts and shares are approximate.", "A shell's centre is the mean energy of the middle 80% of its filled states, over all its element's atoms, and its marks are the means around their 10% and 90% points. Its count includes its share of the bonds, so a formally empty shell has one too.", "Energies are from the valence-band top, and states are counted down to −12 eV. A shell may have gaps between its marks, so its centre is a mean and needn't be a level. Weight in a distant band can pull a mark far out, and the centre too.", "The shares of the highest filled and the lowest empty state are means over any states that are degenerate with them. Those within 0.3 eV can differ, since a flatter band nearby can outweigh that state.", "The rest of the states lies in shells that aren't named, such as most elements' outer s, or in no orbital, as between the atoms. Most metals' empty p shells aren't projected on, so their neighbours' counts and shares take in part of that weight.", "The remaining notes are on the crystal's structure and ground state.", "r²SCAN can choose the wrong magnetic order, or give one to a crystal that really has none."], "caution": "Some of these results are doubtful; see the notes after them.", "structure": {"cell": {"a": 4.809, "b": 6.881, "c": 7.978, "alpha": 91.79, "beta": 92.15, "gamma": 107.31}, "sites": [["Ru", "1a", 0, 0, 0], ["Ru", "1h", 0.5, 0.5, 0.5], ["P", "2i", 0.0387, 0.6478, 0.2692], ["P", "2i", 0.3829, 0.7457, 0.8135], ["O", "2i", 0.116, 0.3308, 0.571], ["O", "2i", 0.13, 0.8409, 0.1734], ["O", "2i", 0.1789, 0.5234, 0.8527], ["O", "2i", 0.1992, 0.8919, 0.8295], ["O", "2i", 0.3088, 0.5796, 0.3034], ["O", "2i", 0.3703, 0.2212, 0.0546], ["O", "2i", 0.4698, 0.7427, 0.6318]], "relaxed_in": "r²SCAN", "starting_structure": "a calculated one from the Open Quantum Materials Database"}, "values": {"filled_shells": {"Ru 4d": {"electrons_per_atom": 5.8, "centre_eV": -3.62, "lower_mark_eV": -8.2, "upper_mark_eV": -0.3}, "P 3p": {"electrons_per_atom": 1.1, "centre_eV": -6.95, "lower_mark_eV": -10.2, "upper_mark_eV": -3.4}, "O 2p": {"electrons_per_atom": 4.9, "centre_eV": -4.61, "lower_mark_eV": -8.5, "upper_mark_eV": -2.1}}, "shares_within_0.3_eV_of_the_valence_band_top_percent": {"Ru 4d": 71, "O 2p": 24, "P 3p": 1, "the rest": 4}, "shares_within_0.3_eV_of_the_conduction_band_bottom_percent": {"Ru 4d": 71, "O 2p": 25, "P 3p": 2, "the rest": 3}, "shares_of_the_highest_filled_state_percent": {"Ru 4d": 71, "O 2p": 24, "P 3p": 1, "the rest": 4}, "shares_of_the_lowest_empty_state_percent": {"Ru 4d": 74, "O 2p": 21, "P 3p": 3, "the rest": 3}}, "ground_state": {"method": "r²SCAN", "program": "our DFT code", "energy_above_hull_meV_per_atom": 0, "magnetic_order": "antiferromagnetic"}, "notes_on_the_results": {"notes": ["What a shell has below the lowest energy that is counted, as in the 2s bands of N, O and F, is left out, so its count can be short. That limit may run through a band here, so the marks and centres of P 3p may depend on it.", "The remaining notes are on the crystal's structure and ground state.", "Without a U, the gap in r²SCAN of a compound with moments on an open d shell can be several times too narrow.", "The ground state leaves out spin–orbit coupling, which is strong on Ru, and can change or remove the moments, and with them the order and any gap."]}, "run_times": {"this_property": ["Our DFT code, r²SCAN single point with density of states (40 atoms, 80 k-points, 441-point k-mesh for the density of states, spin-polarised): 3.1 min on 16 vCPUs (AMD EPYC)."]}}